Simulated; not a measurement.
{"property": "capture of carriers at a defect's level", "host": "wurtzite ZnO", "formula": "ZnO", "space_group": "P6_3mc", "defect": "Ag on a site of Zn next to an interstitial H", "symbol": "Ag_Zn–H_i", "level": "(+1/0)", "series": ["Capture at the levels of Ag_Zn–H_i in wurtzite ZnO", "Capture at the (+1/0) level of Ag_Zn in wurtzite ZnO, alone and with a neighbouring defect", "Capture at the (+1/0) level of H_i in wurtzite ZnO, alone and with a neighbouring defect"], "method": "Every value is calculated by DFT, and not measured, in our plane-wave PAW DFT code. Each is under its method's name: the screened hybrid HSE06; DD-r²SCAN, which is r²SCAN with a share of 1/ε∞ = 0.229 of unscreened exact exchange; the middle-range hybrid HISS; or plain r²SCAN, whose gap is too narrow. The cell has 140 sites, on r²SCAN's lattice, with one mean-value k-point and smooth cutoffs centred on 510 eV (HSE06 and HISS) and 540 eV (DD-r²SCAN and r²SCAN). Each charge's start came from a search of many sites, shapes and spins in r²SCAN and HSE06, on an earlier build. HSE06 relaxed those starts. To find two states that a downhill path joins, one charge's structure is then given the other charge and relaxed. Each method relaxed both states at those spins, and followed each along the line through the minima, with closed shells kept unpolarised. Lower electronic states were searched for at both minima's structures, and not at the other points. The points take a looser SCF tolerance than the default, which moved a test's energy by under 0.2 meV. Where the carrier leaves its orbital on the defect, the difference of the two curves is extended as a straight line. Levels have Kumagai and Oba's correction (Phys. Rev. B 89, 195205), and count from that method's own band edges. The ions beyond the cell are added, as a second vibration that a point charge displaces, to the relaxation energies, Huang–Rhys factors, light, barriers and cross-sections. Cross-sections follow Alkauskas, Yan and Van de Walle (Phys. Rev. B 90, 075202), on each method's anharmonic curves. All take HSE06's electron–phonon coupling with the bands within 26 meV of the edge, uncorrected for the cell's charge, and a point charge's Sommerfeld factor at HSE06's harmonic mean mass. That analysis is by our own code. There is no spin–orbit coupling, dispersion term, vibrational entropy or narrowing of the gap by vibrations.", "lab_check": {"result": "This kind missed most of the marks that were set before it was compared with measurements. Only its levels passed. The figures are HSE06's, mostly for Si, Ge and GaN, and no gate oxide or silicon nitride was checked.", "levels": "Passed in HSE06 and DD-r²SCAN, and missed in the other two. 55 of 57 were found, and missed by 0.13 eV on average (10% of the gap), and by up to 0.67. DD-r²SCAN's missed by 0.13, HISS's by 0.18 and r²SCAN's by 0.28. Differences within a host missed by 0.14 eV, which is 90% of their mean size, though those over 0.2 eV had the right sign in 93% of pairs. The only three in oxides (Ga₂O₃ and ZnO) were all about 0.4 eV too shallow (34 to 71% of their depth). HSE06's gaps of GaN and AlN are 8% too narrow, and the other hybrids' 5 to 16% too wide. Oxides' gaps may be further off.", "relaxation_energies": "Missed. 20 were too large by 0.17 eV on average (53% of the measured mean), as an offset and not a factor, and the other hybrids' were larger still. In GaN about 0.07 eV of that comes from how the measured ones are defined. Changes within a host were good to 28%, and those over 0.1 eV had the right sign in 96% of pairs. Ten phonon energies were 37% too low, largely as they leave out the ions beyond the cell.", "light": "Missed. All 16 energies were too low, by 0.45 eV on average (17%; DD-r²SCAN's missed by 12% and HISS's by 11%) and by up to 1.3 in ZnO, though changes over 0.2 eV within a host all had the right sign. Ten widths in GaN were within 11% on average, but their order was unreliable.", "cross_sections": "Missed badly. 30 of 44 got a value. The 16 that release under three times their relaxation energy were off by a median factor of 10, and by up to 10⁵. The other 14 were off by a median factor of about 6,000, and by up to 10¹⁰ or more, nearly all too low, as were all 7 at attractive centres.", "barriers": "Missed. The cross-sections' own had a value for only 11, which missed by 0.02 eV on average, or as much as their size. Of the 16 classical barriers on the curves, 8 were under 0.1 eV, and the rest were 0.12 to 2.3 eV. So a high barrier or a small cross-section here doesn't show that the real capture is slow."}, "known_error": "A random sample, of 69 levels of 25 defects, was repeated in HSE06 in a cell about twice as large, at one k-point. In gaps over 2 eV the levels moved by 0.3% of the gap on average, the relaxation energies by 1.5% of their mean and the barriers by 5% of theirs. In narrower gaps those were 1.3%, 7% and 27%, the last mostly in a few cases. Cross-sections typically moved under twofold, but at worst by over 10⁵ (in Ge). By the later, fuller set of those repeats, about one in nine distances between the minima, and one in seven Huang–Rhys factors, moved by 10% or more. Searching 26 crossings in all coordinates changed their barriers by about 20% of their mean, and lowered 5 by over 0.1 eV. In a small cell, VASP's HSE06 repeated 172 sums of the two relaxation energies to 0.3% of their mean in the wider gaps, and to 0.5% in the narrower. In one more it ended in another electronic state, and was 55% higher. A barrier that rests on an extended curve is rough. Searching 61 defects again, with three times the random moves, found a lower state at 7 of their 183 stable charges (4%).", "definitions": "Q is the mass-weighted distance along the straight line from the higher charge's minimum (x = 0) to the lower's (x = 1). A charge's relaxation energy is its energy at the other's structure above its own minimum. Its phonon energy is from the cell's curvature along Q about that minimum, and its Huang–Rhys factor counts the phonons in its relaxation. A barrier on the curves is the least classical energy at which the two states meet, with the carrier at its band's edge. Tunnelling or a crossing off the line can make a real activation energy far lower, and a repulsive centre's field adds to it. Marcus's is (released − λ)²/4λ, for the mean relaxation energy λ, where the two are within twofold. A capture is inverted if it releases more than the final charge's relaxation energy. Light's energies are vertical ones, between the level and that band's edge. They're given where they lie in the gap and both charges keep the carrier on the defect, and don't show that it glows. A width is at half height, for a Gaussian. It takes one vibration along the line for all those in the cell, and so is narrower than they would give wherever soft and stiff ones both take part. A cross-section is for direct capture by many phonons alone, into one final structure, and is the coefficient over √(3kT/m), with the density-of-states mass. It leaves out capture through excited or hydrogen-like states, other vibrations, Auger capture and light, so a real one can be far larger. The carrier is taken to be in its band, though many oxides trap holes by themselves. A host's atom between the sites, with an empty site beside it, has sometimes just swung aside by about 1 Å, with its bonds whole. A small v is a vacancy.", "notes_with_values_in_HSE06_unless_they_name_another_method": ["Some of these results are doubtful; see the notes after them."], "band_gap_eV": {"HSE06": 2.54, "DD-r²SCAN": 3.35, "HISS": 3.46, "r²SCAN": 1.26}, "level_above_valence_band_eV": {"HSE06": 0.59, "DD-r²SCAN": 0.95, "HISS": 0.9, "r²SCAN": -0.02}, "distance_between_the_minima_u½Å": {"HSE06": 6.2, "DD-r²SCAN": 5.96, "HISS": 5.56, "r²SCAN": 6.19}, "longest_move_of_an_atom_Å": {"HSE06": 0.48, "DD-r²SCAN": 0.47, "HISS": 0.45, "r²SCAN": 0.47}, "part_of_each_relaxation_energy_from_ions_beyond_the_cell_eV": 0.21, "states": [{"charge": 1, "net_spin_μB": 1, "structure_in_HSE06": "One H lies between the sites, with 1 O at 0.96 Å. One Ag lies 0.77 Å from a 4-fold site of Zn, with 3 O at 2.02 to 2.17 Å and 1 H at 2.05 Å. Those two atoms are 2.05 Å apart.", "relaxation_is_a_rough_one_from_an_extended_curve_in": "r²SCAN", "relaxation_energy_eV": {"HSE06": 0.71, "DD-r²SCAN": 0.75, "HISS": 0.87, "r²SCAN": 0.46}, "phonon_energy_meV": {"HSE06": 14, "DD-r²SCAN": 14, "HISS": 16, "r²SCAN": 10}, "Huang_Rhys_factor": {"HSE06": 40.0, "DD-r²SCAN": 42.0, "HISS": 45.0, "r²SCAN": 28.0}}, {"charge": 0, "net_spin_μB": 0, "structure_in_HSE06": "One H lies between the sites, with 1 O at 0.97 Å. One Ag lies 0.70 Å from a 4-fold site of Zn, with 1 H at 1.97 Å and 3 O at 2.18 to 2.19 Å. Those two atoms are 1.97 Å apart.", "relaxation_energy_eV": {"HSE06": 0.86, "DD-r²SCAN": 0.91, "HISS": 1.02, "r²SCAN": 0.6}, "phonon_energy_meV": {"HSE06": 13, "DD-r²SCAN": 14, "HISS": 16, "r²SCAN": 11}, "Huang_Rhys_factor": {"HSE06": 51.0, "DD-r²SCAN": 52.0, "HISS": 54.0, "r²SCAN": 38.0}}], "electron_capture": {"reaction": "Ag_Zn–H_i(+1) + e⁻ → Ag_Zn–H_i(0)", "centre": "attractive", "energy_released_eV": {"HSE06": 1.95, "DD-r²SCAN": 2.4, "HISS": 2.56, "r²SCAN": 1.28}, "Marcus's_barrier_eV": {"HSE06": 0.43, "DD-r²SCAN": 0.74, "HISS": 0.69, "r²SCAN": 0.27}, "emitted_light_eV": {"HSE06": 1.09, "DD-r²SCAN": 1.49, "HISS": 1.55, "r²SCAN": 0.69}, "its_width_at_0_K_eV": {"HSE06": 0.33, "DD-r²SCAN": 0.34, "HISS": 0.37, "r²SCAN": 0.31}, "absorbed_light_that_frees_the_carrier_eV": {"DD-r²SCAN": 3.16, "HISS": 3.44}, "doubts_on_the_cross_section": "An attractive centre often captures much faster through its hydrogen-like states.", "direct_multiphonon_cross_section_at_300_K_cm²": {"HSE06": 1.3e-19, "DD-r²SCAN": 3.4e-23, "HISS": 7.1e-23, "r²SCAN": 6.3e-17}, "its_range_among_the_hybrids_in_decades": 3.6, "in_HSE06": {"coupling_eV_per_u½Å": 0.051, "coupling_taken_at": "Ag_Zn–H_i(+1)", "Sommerfeld_factor_at_300_K": 8.9, "coefficient_at_300_K_cm³_per_s": 3e-12, "cross_section_cm²": {"150 K": 1.6e-20, "450 K": 8.4e-19}, "its_activation_energy_near_300_K_eV": 0.11}}, "hole_capture": {"reaction": "Ag_Zn–H_i(0) + h⁺ → Ag_Zn–H_i(+1)", "centre": "neutral", "energy_released_eV": {"HSE06": 0.59, "DD-r²SCAN": 0.95, "HISS": 0.9, "r²SCAN": -0.02}, "barrier_rests_on_an_extended_curve_in": "HSE06, DD-r²SCAN, HISS and r²SCAN", "barrier_on_the_curves_eV": {"HSE06": 0.02, "DD-r²SCAN": 0.0, "HISS": 0.0}, "Marcus's_barrier_eV": {"HSE06": 0.01, "DD-r²SCAN": 0.0, "HISS": 0.0, "r²SCAN": 0.14}, "emitted_light_eV": {"DD-r²SCAN": 0.19}, "absorbed_light_that_frees_the_carrier_eV": {"HSE06": 1.45, "DD-r²SCAN": 1.86, "HISS": 1.92, "r²SCAN": 0.57}, "direct_multiphonon_cross_section_at_300_K_cm²": {"HSE06": 1.2e-15, "DD-r²SCAN": 3.3e-15, "HISS": 2.5e-15, "r²SCAN": 9e-18}, "its_range_among_the_hybrids_in_decades": 0.4, "in_HSE06": {"coupling_eV_per_u½Å": 0.0053, "coupling_taken_at": "Ag_Zn–H_i(+1)", "Sommerfeld_factor_at_300_K": 1.0, "coefficient_at_300_K_cm³_per_s": 1.1e-08, "cross_section_cm²": {"150 K": 1.5e-15, "450 K": 1.1e-15}, "its_activation_energy_near_300_K_eV": -0.01}}, "agreement_between_methods": {"the_level_lies": {"in the gap's lower half": "HSE06, DD-r²SCAN and HISS", "outside the gap": "r²SCAN"}, "the_lower_barrier_on_the_curves_is": {"the hole's": "HSE06, DD-r²SCAN, HISS and r²SCAN"}, "the_electron's_capture_is": {"inverted": "HSE06, DD-r²SCAN, HISS and r²SCAN"}, "the_hole's_capture_is": {"not inverted": "HSE06 and r²SCAN", "inverted": "DD-r²SCAN and HISS"}, "range_of_λ_among_the_hybrids_as_percent_of_its_mean": 19}, "atoms_in_HSE06": {"orbital_that_takes_the_carrier": "By Löwdin's projections at x = 0.4 and one k-point, which can make like atoms differ, it has 35% on Ag1 (mostly d), 24% on O4 (mostly p), 14% on O2 (mostly p) and 13% on O3 (mostly p), and 2% on the half of the atoms that is furthest from the defect.", "columns": "atom | place at x = 0, in Å from the defect's middle | move to x = 1, in Å | moments at x = 0 and 1, in μB | Bader charges likewise", "nearest_atoms": ["H1 | 0.00 -1.03 -0.03 | 0.00 0.11 -0.28 | 0.00 0.00 | 0.54 0.54", "Ag1 | 0.00 1.03 0.03 | 0.00 -0.13 0.44 | 0.39 0.00 | 0.84 0.53", "O1 | 0.00 -1.87 -0.49 | 0.00 0.02 -0.09 | 0.00 0.00 | -1.24 -1.24", "O2 | 1.93 1.33 -0.48 | -0.07 0.01 -0.10 | 0.14 0.00 | -1.18 -1.27", "O3 | -1.93 1.34 -0.49 | 0.07 0.01 -0.10 | 0.14 0.00 | -1.19 -1.26", "O4 | 0.00 0.30 2.07 | 0.00 -0.04 0.48 | 0.23 0.00 | -1.16 -1.27", "Zn1 | -1.75 -2.66 0.19 | 0.04 0.04 -0.01 | 0.00 0.00 | 1.31 1.31", "Zn2 | 1.75 -2.66 0.19 | -0.04 0.04 -0.01 | 0.00 0.00 | 1.31 1.31", "Zn3 | 0.00 -1.60 2.72 | 0.00 -0.05 0.10 | 0.01 0.00 | 1.32 1.31"]}, "curves_in_HSE06": {"columns": "x | Q in u½Å | the cell's energy in eV above its own minimum, of Ag_Zn–H_i(+1) | of Ag_Zn–H_i(0). Brackets mark a point that the curve leaves out, as one charge's electrons are changing their state there or before it, and a dash one that wasn't obtained.", "points": ["-1.46 | -9.04 | 2.623 | (4.244)", "-1.11 | -6.92 | 1.426 | 2.930", "-0.78 | -4.81 | 0.633 | 1.965", "-0.43 | -2.65 | 0.175 | 1.257", "0.00 | 0.00 | 0.000 | 0.653", "0.20 | 1.24 | 0.032 | 0.438", "0.40 | 2.48 | 0.119 | 0.260", "0.60 | 3.72 | 0.249 | 0.122", "0.80 | 4.96 | (0.402) | 0.032", "1.00 | 6.20 | (0.505) | 0.000", "1.42 | 8.83 | (0.880) | 0.160", "1.81 | 11.23 | (1.367) | 0.614", "2.21 | 13.69 | – | 1.421", "2.60 | 16.12 | – | 2.667"]}, "host_crystal": {"primitive_cell_Å": ["3.2354 0.0000 0.0000", "-1.6177 2.8020 0.0000", "0.0000 0.0000 5.2115"], "supercell_matrix": [[2, 4, -1], [1, -3, -1], [-4, -3, -1]], "nearest_image_Å": 12.4, "means_over_directions_in_r²SCAN": {"optical_permittivity": 4.36, "static_permittivity": 9.08, "mean_longitudinal_optical_phonon_meV": 70}, "masses_of_one_band_and_valley_in_HSE06": {"electron": {"density_of_states": 0.25, "harmonic_mean": 0.25}, "hole": {"density_of_states": 1.7, "harmonic_mean": 0.7}}}, "notes_on_the_results": {"notes_with_values_in_HSE06_unless_they_name_another_method": ["In HSE06, DD-r²SCAN and HISS the carrier changes its orbital on the defect between the minima. The curves keep to one orbital, so barriers beyond that change are less sure.", "In r²SCAN the level lies outside the gap, so one of the two charges would give up its carrier to a band."]}, "run_times": ["HSE06 relaxation and search for lower electronic states in our DFT code, 3 runs (141 atoms): 20 to 23 s each on one H100.", "HSE06 in our DFT code: both charges' relaxations, the points of both curves, and the searches for lower electronic states (141 atoms): 200 s on one H100.", "HSE06 relaxation of the perfect supercell, and band edges in the primitive cell, in our DFT code (140 atoms): 13 s on one H200.", "HSE06 electron–phonon couplings with the band edges in our DFT code (141 atoms): 120 s on one H100.", "DD-r²SCAN in our DFT code: both charges' relaxations, the points of both curves, and the searches for lower electronic states (141 atoms): 230 s on one H100.", "DD-r²SCAN relaxation of the perfect supercell, and band edges in the primitive cell, in our DFT code (140 atoms): 17 s on one H200.", "HISS in our DFT code: both charges' relaxations, the points of both curves, and the searches for lower electronic states (141 atoms): 225 s on one H100.", "HISS relaxation of the perfect supercell, and band edges in the primitive cell, in our DFT code (140 atoms): 26 s on one H200.", "r²SCAN in our DFT code: both charges' relaxations, the points of both curves, and the searches for lower electronic states (141 atoms): 705 s on 32 vCPUs (AMD EPYC 9755).", "r²SCAN relaxation of the perfect supercell, and band edges in the primitive cell, in our DFT code (140 atoms): 12 s on 32 vCPUs (AMD EPYC)."]}